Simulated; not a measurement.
{"formula": "NiGeF6", "space_group": "R-3", "property": "electronic permittivity and Born charges", "method": {"name": "HSE06 perturbation theory, with the ions held, on the structure from r²SCAN+U (U = 2.4 eV on Ni), in its magnetic order", "program": "dft", "known_error": "In our tests of HSE06 on 15 magnetic insulators, beside four in which it gave no value or didn't finish, the electronic permittivity was typically 6% from the measured one, and no crystal's mean error was much over 10%, except in two compounds of Eu, whose values were 20 and 51% too high."}, "notes": ["The indices and the reflectance, at normal incidence, hold well below the gap and above the vibrations, and the polarisability is by Clausius and Mossotti's relation. A single permittivity is a mean over directions, and the single index and the reflectance follow from the mean electronic permittivity. The principal indices are listed lowest first, and the birefringence is their spread.", "Tensors have x along a and y in the plane of a and b, and a Born tensor is that of the atom at its site's listed position, with a row for each direction of the field.", "The structure's stability wasn't tested in HSE06.", "The remaining notes are on the crystal's structure and ground state.", "In our tests on five chlorides and bromides, the gap in r²SCAN with a U was up to 1.5 eV too narrow. We have tested no fluoride, whose gap may be several eV too narrow.", "r²SCAN+U can choose the wrong magnetic order, or give one to a crystal that really has none."], "values": {"electronic_permittivity": 2.22, "refractive_index": 1.49, "principal_refractive_indices": [1.487, 1.487, 1.498], "birefringence": 0.011, "reflectance_below_the_gap": 0.039, "electronic_polarisability_Å3_per_formula_unit": 6.35, "electronic_permittivity_tensor": [[2.21, 0, 0], [0, 2.21, 0], [0, 0, 2.24]], "born_charges_e": [{"site": "Ni", "mean": 2.28, "tensor": [[2.24, -0.19, 0], [0.19, 2.24, 0], [0, 0, 2.36]]}, {"site": "Ge", "mean": 3.87, "tensor": [[3.83, 0.33, 0], [-0.33, 3.83, 0], [0, 0, 3.94]]}, {"site": "F", "mean": -1.02, "tensor": [[-1.12, -0.31, 0.43], [-0.26, -0.91, 0.29], [0.43, 0.3, -1.05]]}]}, "structure": {"cell": {"a": 4.914, "c": 13.203}, "sites": [["Ni", "3a", 0, 0, 0], ["Ge", "3b", 0, 0, 0.5], ["F", "18f", 0.0212, 0.382, 0.2454]], "relaxed_in": "r²SCAN+U (U = 2.4 eV on Ni)", "starting_structure": "a calculated one, made by putting other elements into a structure from the Materials Project or the Crystallography Open Database and relaxing it with the learned potential PET-OMat"}, "ground_state": {"method": "r²SCAN+U", "program": "dft", "energy_above_hull_meV_per_atom": 0, "magnetic_order": "antiferromagnetic"}, "run_times": {"this_property": ["HSE06 single point (16 atoms, 16 k-points, spin-polarised): 20 s on 16 vCPUs (Intel Xeon).", "HSE06 DFPT permittivity and Born charges with their ground state (16 atoms, 16 k-points, further k-points of its own for the field's response, spin-polarised): 2.2 min on 16 vCPUs (Intel Xeon).", "Together these used 40 vCPU-minutes."]}}